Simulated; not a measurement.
{"formula": "AgCuIn2Se4", "space_group": "I-4", "property": "Raman spectrum", "method": {"name": "harmonic modes at Γ, from force constants by displacements in r²SCAN+rVV10, and Born charges and Raman tensors by perturbation theory in r²SCAN, with Placzek's formula for a powder's areas at 532 nm and 300 K, off resonance", "program": "The DFT code, with our own scripts for the modes, their symmetries and their areas", "known_error": "In our tests on 40 insulators, half of 110 measured Raman lines were met within 1.4%, and nine in ten within 7%."}, "notes": ["Strongest means of largest area. Widths aren't calculated, and a narrow line may stand taller.", "Only a few kinds of bond are examined in naming a mode's motion, so it may also stretch others.", "The remaining notes are on the crystal's structure and ground state.", "r²SCAN+rVV10 puts Cu's and Ag's filled d levels too high, so such a compound's gap is typically 0.6 to 1.1 eV too narrow, and can close."], "caution": "Some of these results are doubtful; see the notes after them.", "structure": {"cell": {"a": 5.911, "c": 11.831}, "sites": [["Ag", "2a", 0, 0, 0], ["Cu", "2c", 0, 0.5, 0.25], ["In", "2b", 0, 0, 0.5], ["In", "2d", 0, 0.5, 0.75], ["Se", "8g", 0.2338, 0.263, 0.3678]], "relaxed_in": "r²SCAN+rVV10", "starting_structure": "a calculated one from the Materials Project"}, "values": {"lines_allowed_by_symmetry": 15, "strongest_line_cm-1": null, "strongest_line_percent_of_area": null, "strongest_line_efficiency_1e-9_per_cm_per_sr": null, "total_efficiency_1e-9_per_cm_per_sr": null, "lines": [{"frequency_cm-1": 36, "symmetry": "E", "area_percent_of_strongest": null, "kinetic_energy_and_motion": "Ag 42%, Se 30%, Cu 16%"}, {"frequency_cm-1": 51, "symmetry": "B", "area_percent_of_strongest": null, "kinetic_energy_and_motion": "Ag 44%, In 30%, Se 23%"}, {"frequency_cm-1": 66, "symmetry": "E", "area_percent_of_strongest": null, "kinetic_energy_and_motion": "In 55%, Se 30%"}, {"frequency_cm-1": 68, "symmetry": "B", "area_percent_of_strongest": null, "kinetic_energy_and_motion": "In 33%, Cu 32%, Se 27%"}, {"frequency_cm-1": 126, "symmetry": "E", "area_percent_of_strongest": null, "kinetic_energy_and_motion": "Cu 33%, Ag 31%, In 20%"}, {"frequency_cm-1": 141, "symmetry": "B", "area_percent_of_strongest": null, "kinetic_energy_and_motion": "In 37%, Ag 26%, Cu 20%"}, {"frequency_cm-1": 162, "symmetry": "A", "area_percent_of_strongest": null, "kinetic_energy_and_motion": "Se 100%"}, {"frequency_cm-1": 170, "symmetry": "B", "area_percent_of_strongest": null, "kinetic_energy_and_motion": "Se 51%, Cu 32%; stretches Cu–Se"}, {"frequency_cm-1": 172, "symmetry": "E", "area_percent_of_strongest": null, "kinetic_energy_and_motion": "Se 56%, Cu 26%; stretches Cu–Se"}, {"frequency_cm-1": 173, "symmetry": "A", "area_percent_of_strongest": null, "kinetic_energy_and_motion": "Se 100%"}, {"frequency_cm-1": 188, "symmetry": "A", "area_percent_of_strongest": null, "kinetic_energy_and_motion": "Se 100%"}, {"frequency_cm-1": 201, "symmetry": "E", "area_percent_of_strongest": null, "kinetic_energy_and_motion": "Se 57%, In 39%"}, {"frequency_cm-1": 204, "symmetry": "B", "area_percent_of_strongest": null, "kinetic_energy_and_motion": "Se 72%, In 24%"}, {"frequency_cm-1": 209, "symmetry": "E", "area_percent_of_strongest": null, "kinetic_energy_and_motion": "Se 68%, In 31%"}, {"frequency_cm-1": 216, "symmetry": "B", "area_percent_of_strongest": null, "kinetic_energy_and_motion": "Se 65%, In 33%"}], "optical_modes_by_where_symmetry_allows_them": {"Raman": "3A", "Raman and infrared": "6B + 6E"}, "mean_electronic_permittivity": null}, "ground_state": {"method": "r²SCAN+rVV10", "program": "dft", "energy_above_hull_meV_per_atom": 4, "magnetic_order": "none"}, "notes_on_the_results": {"notes": ["In r²SCAN+rVV10 the crystal has almost no gap, so any laser would be in resonance.", "In r²SCAN+rVV10 the least direct gap is only 0.11 eV, under our limit of 0.3 eV, below which the response to a field may not be converged.", "In r²SCAN+rVV10 the least direct gap is only 0.11 eV, under our limit of 0.7 eV, below which a response of third order depends strongly on the gap, and may not be converged. So the lines' areas, the permittivity and any longitudinal frequency are unsettled, and nothing that rests on them counts as a value.", "Its lines under 50 cm⁻¹ aren't counted among the strongest, in the shares or in the efficiencies. They lie close to the laser's own line, and their areas go nearly as the inverse square of an unsure frequency. As calculated, and in percent of the strongest line above 50 cm⁻¹, the area is 7 at 36 cm⁻¹.", "By the unsettled areas, the line of largest area above 50 cm⁻¹, at 173 cm⁻¹ and of symmetry A, has an efficiency of 127508 × 10⁻⁹ per cm and steradian, and 54% of the area of all the transverse lines above 50 cm⁻¹. Together, they have 236041 × 10⁻⁹ per cm and steradian.", "In the vibration at 173 cm⁻¹, with the largest move of an atom taken as 0.1 Å, the first-order changes of length include +0.09 Å for Cu–Se (2.41 Å long) and −0.08 to −0.02 Å for In–Se (2.60 to 2.61 Å long).", "For the three strongest lines above 50 cm⁻¹ by the unsettled areas, the sites with at least 15% of the kinetic energy are: Se (100%) in the A line at 173 cm⁻¹; Se (100%) in the A line at 162 cm⁻¹; Ag (44%), Se (23%) and In1 (20%) in the B line at 51 cm⁻¹. An element's sites are numbered in the structure's order.", "With a least direct gap of only 0.11 eV in r²SCAN+rVV10, the Raman strengths are rough, and in our test a gap of 1.2 eV gave ZnO the wrong strongest line. They grow fast as a gap narrows, so any error in the gap shows in them, and a laser of 2.33 eV that is near the real gap, or above it, gives other strengths, by resonance.", "Polar modes are given at their transverse frequencies, with only the Raman area that is scattered within about 15 cm⁻¹ of those. Their longitudinal and oblique waves scatter at other frequencies, up to 226 cm⁻¹, and are left out of the lines, the total and the shares.", "A separate calculation of its harmonic spectrum, by frozen waves, found no imaginary mode at its own wavevectors."]}, "run_times": {"this_property": ["r²SCAN+rVV10 finite-difference Γ-point phonons with their ground state, 2 runs (8 atoms): 97 s (200 k-points) and 7.2 min (800 k-points) on 16 vCPUs (AMD EPYC).", "r²SCAN DFPT permittivity and Born charges with their ground state (8 atoms, 200 k-points, 13×13×13 k-mesh for the density and further k-points of its own for the field's response): 1.7 min on 16 vCPUs (AMD EPYC).", "r²SCAN DFPT Raman tensors and χ⁽²⁾ with their ground state (8 atoms, 4×4×4 k-mesh, 13×13×13 k-mesh for the density and further k-points of its own for the field's response): 30 min on 16 vCPUs (AMD EPYC).", "Together these used 11 vCPU-hours."]}}